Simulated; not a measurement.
{"formula": "TmPtAs", "space_group": "P6_3/mmc", "property": "Bader charges", "method": {"name": "r²SCAN, with Bader's analysis of the density", "program": "our DFT code", "known_error": "In our tests on ten compounds of lanthanides with 4f in the core, our DFT code's charge on the lanthanide was 0.03 to 0.08 e higher than VASP's, and no other element's differed by more."}, "notes": ["A Bader charge is not an oxidation state: in a salt it's usually smaller, and in an alloy it also counts how the atoms share the space.", "Our own script averages the atoms' charges, and gives any maximum of the density on a bond between two like atoms of a non-metal or metalloid to those atoms.", "Electrons between the atoms, as in an electride, count as an atom's unless the density has a maximum there.", "The values leave out spin–orbit coupling.", "The remaining notes are on the crystal's structure and ground state.", "Tm is calculated as trivalent, with its 4f electrons held in the core, so their moment and levels are left out. Its PAW file is pslibrary's, regenerated with an added f projector that was set by agreement with VASP.", "The ground state's values with spin–orbit coupling are our DFT code's without it, plus the changes that VASP finds in r²SCAN, since our DFT code can't add it with our PAW files that hold 4f electrons in the core."], "caution": "The crystal's structure or ground state is in some doubt; see the notes after the results.", "values": {"mean_charges_e": {"Tm": 1.79, "Pt": -1.16, "As": -0.63}, "mean_basin_volumes_Å3": {"Tm": 14.6, "Pt": 23.1, "As": 20.5}}, "structure": {"cell": {"a": 4.242, "c": 14.961}, "sites": [["Tm", "2a", 0, 0, 0], ["Tm", "2b", 0, 0, 0.25], ["Pt", "4f", "1/3", "2/3", 0.1376], ["As", "4f", "1/3", "2/3", 0.6148]], "relaxed_in": "r²SCAN", "starting_structure": "a calculated one from the Materials Project"}, "ground_state": {"method": "r²SCAN", "program": "our DFT code", "energy_above_hull_meV_per_atom": 29, "magnetic_order_without_4f_moments": "none"}, "notes_on_the_results": {"notes": ["The remaining notes are on the crystal's structure and ground state.", "Learned potentials relaxed some other structures of this formula and put them higher, and DFT didn't calculate them, so one may still be lower."]}, "run_times": {"this_property": ["Our DFT code, r²SCAN single point with Bader charges (12 atoms, 576 k-points): 41 s on 4 vCPUs (AMD EPYC)."]}}